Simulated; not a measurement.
{"formula": "SnCl2", "space_group": "Pnma", "property": "relaxed structure and ground state", "method": {"name": "optB86b-vdW", "program": "VASP 6.6.1", "in_general": "The crystal is relaxed with density functional theory in VASP, a plane-wave PAW code, using optB86b-vdW, a nonlocal van der Waals functional, with spin. DFT starts from a learned potential's guess (PET-MAD or PET-OMat) where that lies near the starting structure, and from the starting structure too where the guess goes far. A few collinear magnetic orders are tried wherever a moment survives, and the relaxation keeps the starting symmetry unless such an order lowers it. All this is at 0 K, for perfectly ordered crystals, without zero-point energy, spin–orbit coupling or a Hubbard U. VASP gives the energies, forces and stresses, and our own optimiser moves the atoms and the cell, with the stress corrected for the finite cutoff."}, "structure": {"cell": {"a": 7.712, "b": 4.375, "c": 9.203}, "sites": [["Sn", "4c", 0.2321, 0.25, 0.0777], ["Cl", "4c", 0.0202, 0.25, 0.8445], ["Cl", "4c", 0.1427, 0.25, 0.4213]], "relaxed_in": "optB86b-vdW", "starting_structure": "a measured one from the Crystallography Open Database", "before_relaxation": {"space_group": "Pnma", "cell": {"a": 7.793, "b": 4.43, "c": 9.207}, "sites": [["Sn", "4c", 0.231, 0.25, 0.074], ["Cl", "4c", 0.022, 0.25, 0.845], ["Cl", "4c", 0.144, 0.25, 0.425]]}}, "values": {"volume_Å3_per_atom": 25.87, "density_g_per_cm3": 4.06, "formation_energy_eV_per_atom": -1.219, "band_gap_eV": 3.08, "least_direct_gap_eV": 3.31, "magnetic_order": "none"}, "measured": ["Measured at an unlisted temperature: a = 7.793 Å, b = 4.430 Å and c = 9.207 Å (Acta Crystallographica 14, 1002, 1961; COD 2310517). The relaxed volume is 2.3% smaller. In the measured cell, the relaxed fractional coordinates put every atom within 0.04 Å of its measured place."], "notes_on_the_results": {"notes": ["Relaxed SnCl₂: space group Pnma, 12 atoms in the primitive cell, 25.87 Å³ per atom, 4.06 g/cm³", "Neighbours: Sn has 7 Cl at 2.70 to 3.24 Å [2 more Cl at 3.80 Å]. Cl1 has 3 Sn (1 at 2.70 and 2 at 3.01 Å). Cl2 has 4 Sn (2 at 2.79, 1 at 3.17 and 1 at 3.24 Å, the nearest two 103° apart).", "The strongest bonds, judged by their lengths, form layers, and the shortest contact between those is Sn–Cl at 3.24 Å.", "Formation energy: −1.219 eV per atom, from white Sn (space group I4_1/amd; optB86b-vdW puts this form 23 meV per atom lower than grey Sn) and Cl₂ molecules.", "Magnetism: no moments survive from a start with parallel spins.", "Band gap (optB86b-vdW): 3.08 eV, indirect, from a point near k = (0, 0.38, 0) to a point near k = (0.41, 0, 0.39). The least direct gap is 3.31 eV, at a point near k = (0.43, 0, 0.25). Here k is in the reciprocal axes of the conventional cell."]}, "run_times": {"this_calculation": ["VASP, optB86b-vdW single point (12 atoms, 16 k-points, spin-polarised, light settings): 56 s on 16 vCPUs (AMD EPYC).", "The learned potential PET-OMat, finite-difference Hessian to precondition DFT's relaxation, 2 runs (12 atoms): 10 to 12 s each on 4 vCPUs (AMD EPYC).", "VASP, optB86b-vdW relaxation, 2 runs (12 atoms): 5.5 min (72 k-points, 3 steps) and 6.4 min (16 k-points, 7 steps) on 16 vCPUs (AMD EPYC).", "VASP, optB86b-vdW single point with band energies (12 atoms, 36 k-points, bands at 114 k-points): 2.7 min on 16 vCPUs (AMD EPYC).", "Together these used 4.1 vCPU-hours."]}}